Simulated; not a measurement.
{"formula": "Cd3Se2S", "space_group": "Cc", "property": "dielectric response", "method": {"name": "r²SCAN perturbation theory for the field, and r²SCAN+rVV10 finite displacements for the vibrations, at 0 K", "program": "dft", "known_error": "In our tests against measurements, in r²SCAN, electronic permittivities of main-group and closed-shell compounds were typically 4% too high (65 crystals), and static ones under 20 were 4% off (85, mostly measured at room temperature)."}, "notes": ["In our tests on crystals that have gaps under 1.5 eV and no Pb or Bi, the electronic permittivity was up to 40% off.", "The indices and the reflectance, at normal incidence, hold well below the gap and above the vibrations, and the polarisability is by Clausius and Mossotti's relation. A single permittivity is a mean over directions, and the single index and the reflectance follow from the mean electronic permittivity. The principal indices are listed lowest first, and the birefringence is their spread.", "Tensors have x along a and y in the plane of a and b, and a Born tensor is that of the atom at its site's listed position, with a row for each direction of the field. An element's sites are numbered in the structure's order.", "The listed frequencies are harmonic, at Γ and transverse, with each degenerate set given once. Stability away from Γ wasn't calculated.", "The static permittivity is for a cell that keeps its shape, so it leaves out any part from a piezoelectric strain.", "The remaining notes are on the crystal's structure and ground state.", "The gap in r²SCAN+rVV10 is typically 20 to 30% too narrow, by our tests."], "caution": "Some of these results are doubtful; see the notes after them.", "structure": {"cell": {"a": 7.366, "b": 12.766, "c": 7.362, "beta": 109.42}, "sites": [["Cd", "4a", 0, 0.0779, 0], ["Cd", "4a", 0.0025, 0.2439, 0.5121], ["Cd", "4a", 0.0154, 0.4163, 0.0131], ["Se", "4a", 0.3802, 0.084, 0.1332], ["Se", "4a", 0.3814, 0.2524, 0.6327], ["S", "4a", 0.3809, 0.4185, 0.1338]], "relaxed_in": "r²SCAN+rVV10", "starting_structure": "a calculated one from the Alexandria database"}, "values": {"static_permittivity": 9.58, "electronic_permittivity": 6.17, "ionic_permittivity": 3.41, "refractive_index": 2.48, "principal_refractive_indices": [2.483, 2.484, 2.486], "birefringence": 0.003, "reflectance_below_the_gap": 0.182, "electronic_polarisability_Å3_per_formula_unit": 24.7, "static_permittivity_tensor": [[9.59, 0, 0], [0, 9.59, 0], [0, 0, 9.57]], "electronic_permittivity_tensor": [[6.17, 0, -0.01], [0, 6.17, 0], [-0.01, 0, 6.18]], "born_charges_e": [{"site": "Cd1", "mean": 2.24, "tensor": [[2.26, -0.02, 0.02], [-0.02, 2.24, 0], [0.01, 0.03, 2.21]]}, {"site": "Cd2", "mean": 2.22, "tensor": [[2.23, -0.01, 0.01], [-0.04, 2.19, -0.01], [0, 0.03, 2.23]]}, {"site": "Cd3", "mean": 2.21, "tensor": [[2.18, 0.01, -0.02], [-0.02, 2.24, -0.01], [0, 0.01, 2.23]]}, {"site": "Se1", "mean": -2.14, "tensor": [[-2.11, -0.03, -0.01], [0.02, -2.16, 0.01], [-0.01, -0.01, -2.15]]}, {"site": "Se2", "mean": -2.14, "tensor": [[-2.15, -0.04, 0], [0.01, -2.13, 0.03], [0, -0.04, -2.15]]}, {"site": "S", "mean": -2.39, "tensor": [[-2.41, -0.01, 0], [-0.01, -2.39, 0.03], [0, -0.03, -2.36]]}], "infrared_active_frequencies_cm-1": [33, 33, 41, 43, 48, 49, 62, 63, 64, 66, 125, 126, 128, 131, 131, 170, 171, 172, 176, 177, 179, 179, 185, 187, 189, 189, 192, 257, 264, 268, 268, 274, 279], "permittivity_that_each_adds": [0.0, 0.0, 0.0, 0.0, 0.0, 0.0, 0.0, 0.0, 0.0, 0.0, 0.0, 0.0, 0.0, 0.0, 0.0, 0.84, 0.84, 0.82, 0.01, 0.0, 0.04, 0.02, 0.03, 0.03, 0.01, 0.03, 0.0, 0.24, 0.17, 0.04, 0.23, 0.01, 0.01], "other_optical_frequencies_cm-1": [], "highest_polar_longitudinal_frequency_cm-1": 287}, "ground_state": {"method": "r²SCAN+rVV10", "program": "dft", "energy_above_hull_meV_per_atom": 3, "magnetic_order": "none"}, "notes_on_the_results": {"notes": ["The least direct gap is only 1.16 eV in r²SCAN, whose gaps are usually too narrow, so the electronic permittivity and the figures that follow from it may be too large. In our tests r²SCAN's ε∞ was 7% above measurement in GaAs, but 29% in Cu₂O, whose band edge has d states.", "Of the 3.41 that the ions add to the mean permittivity, 0.84 comes from the vibration at 170 cm⁻¹ (kinetic energy 65% Se and 35% Cd), 0.84 from that at 171 cm⁻¹ (64% Se and 36% Cd) and 0.82 from that at 172 cm⁻¹ (64% Se and 36% Cd). The polar vibrations' mean frequency, weighted by what each adds and taken over inverse squares, is 183 cm⁻¹.", "The lowest optical vibration's kinetic energy is 69% Cd and 27% Se, and the highest one's 92% S."]}, "run_times": {"this_property": ["r²SCAN+rVV10 finite-difference Γ-point phonons with their ground state (12 atoms, 80 k-points): 6.2 min on 16 vCPUs (AMD EPYC).", "r²SCAN DFPT permittivity and Born charges with their ground state (12 atoms, 80 k-points, 6×6×6 k-mesh for the density and further k-points of its own for the field's response): 3.9 min on 16 vCPUs (AMD EPYC).", "Together these used 2.7 vCPU-hours."]}}